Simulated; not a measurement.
{"formula": "PbBi2Po4", "space_group": "R-3m", "property": "spin–orbit splittings at the band edges", "method": {"name": "r²SCAN with spin–orbit coupling", "program": "dft", "known_error": "In our tests on 11 semiconductors with no atom heavier than tellurium, r²SCAN's split-off energies were typically 5% under the measured ones (in Carrier and Wei, arXiv:cond-mat/0403409), while its gaps are usually too narrow, and its spin splittings have had only one test against measurement (Sakano et al., arXiv:1205.3005)."}, "notes": ["The bands, and so the gap, were made self-consistent with spin–orbit coupling, with no atom moved.", "The remaining notes are on the crystal's structure and ground state.", "Nearly all the compounds of Po from which the hull is built are copies of like elements' compounds, so a missing competing phase is likelier than usual.", "Without spin–orbit coupling, the gap in r²SCAN+rVV10 of a compound of Pb, Bi or Po can be far wider than the real one, as it is in PbTe and Bi₂Te₃.", "With spin–orbit coupling a gap in r²SCAN+rVV10 is usually too narrow, so it needn't be nearer the real one than the gap without."], "values": {"r²SCAN_gap_without_the_coupling_eV": 0.21, "r²SCAN_gap_with_the_coupling_eV": 0.0}, "structure": {"cell": {"a": 4.545, "c": 42.817}, "sites": [["Pb", "3a", 0, 0, 0], ["Bi", "6c", 0, 0, 0.4276], ["Po", "6c", 0, 0, 0.1353], ["Po", "6c", 0, 0, 0.2871]], "relaxed_in": "r²SCAN+rVV10", "starting_structure": "a guess, made by putting other elements into another crystal's structure, with its cell estimated from like compounds, by learned potentials and a fit to DFT's volumes"}, "ground_state": {"method": "r²SCAN+rVV10", "program": "dft", "energy_above_hull_meV_per_atom": 0, "magnetic_order": "none"}, "notes_on_the_results": {"notes": ["With the coupling any gap is under 0.05 eV in this functional, so there are no band edges to tell of.", "The remaining notes are on the crystal's structure and ground state.", "Spin–orbit coupling takes the ground state's density of states at the Fermi level from 0.00 to 0.11 per eV per atom."]}, "run_times": {"this_property": ["r²SCAN single point, 2 runs (7 atoms): 4 s (49 k-points) and 35 s (169 k-points) on 4 vCPUs.", "r²SCAN single point with band energies, 3 runs (7 atoms, 98 k-points): from 12 s (bands at 3 k-points) to 39 s (bands at 30 k-points) on 4 vCPUs (Intel Xeon), summing to 85 s.", "r²SCAN+SOC single point with band energies (7 atoms, 100 k-points, with a search for the band edges over many further k-points): 13 min on 16 vCPUs (Intel Xeon).", "Together these used 3.6 vCPU-hours."]}}